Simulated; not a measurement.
{"formula": "MgMn2Pt3", "space_group": "P4/mmm", "property": "relaxed structure and formation energy", "method": {"name": "r²SCAN", "program": "our DFT code", "known_error": "On magnetic metals in our tests, it missed measured formation enthalpies by 0.08 eV per atom and volumes by 2% on average. Its competing phases and elements may have used any of our builds. Put on one zero, their energies agreed within 0.13 meV per atom in nine of ten, but about one magnetic run in fifty ended in another state."}, "notes": ["A learned potential took the relaxation's first steps, and DFT finished it. No distortion of lower symmetry was looked for, except any that an order of spins or orbitals brings, so the crystal may be unstable against one.", "The values with spin–orbit coupling rest on a further run, with no atom moved and the spins started along c. All the others leave it out. In our tests on six compounds, our DFT code and VASP differed by 0.01 eV per atom on average in the coupling's effect on the formation energy.", "The hull is built from a list of measured and predicted phases of these elements, in the same method. Most of those were relaxed by a learned potential and then loosely by DFT, which in a few left the potential's cell as it was.", "In our tests the cohesive energies of 22 transition metals missed by 0.4 eV per atom on average, and a compound carries its elements' errors in proportion.", "The states at the Fermi level are averaged over about 0.1 eV.", "A label such as Pt1 counts that element's sites, in the structure's order.", "The formation energy is relative to hcp Mg, antiferromagnetic δ-Mn (lower in r²SCAN than its usual form) and fcc Pt.", "Our list of phases has no other structure of this formula, so none was compared.", "r²SCAN can give a metal moments that are too large, or that the real one lacks, and can choose the wrong order.", "r²SCAN's large moments on Mn made several metals' volumes over 5% too large in our tests."], "values": {"formation_energy_eV_per_atom": -0.793, "energy_above_hull_meV_per_atom": 18, "cohesive_energy_eV_per_atom": 4.99, "band_gap_eV": 0.0, "states_at_fermi_level_per_eV_per_atom": 0.22, "unenhanced_sommerfeld_coefficient_mJ_per_K2_per_mol_of_atoms": 0.53, "density_g_per_cm3": 13.28, "volume_Å3_per_atom": 14.99, "magnetic_order": "antiferromagnetic", "kind_of_order_is_decided_in_this_method": true, "net_moment_μB_per_formula_unit": 0.0, "formation_energy_with_spin_orbit_eV_per_atom": -0.766, "band_gap_with_spin_orbit_eV": 0.0, "states_at_fermi_level_with_spin_orbit_per_eV_per_atom": 0.23, "dimensions_of_bonding": 3, "is_polar": false, "nearest_neighbours_Å": {"Mn–Pt": 2.7, "Mg–Pt": 2.75}, "neighbours": {"Mg": "8 Pt at 2.75 Å and 4 Mg at 2.88 Å [cuboctahedron]", "Mn": "8 Pt (4 at 2.70 and 4 at 2.72 Å) and 4 Mn at 2.88 Å [cuboctahedron]", "Pt1": "8 Mn at 2.72 Å and 4 Pt at 2.88 Å [cuboctahedron]", "Pt2": "4 Mn at 2.70 Å, 4 Mg at 2.75 Å and 4 Pt at 2.88 Å [cuboctahedron]"}, "shortest_distances_of_other_pairs_Å": {"Mg–Mn": 3.61}, "lowest_mixture_of_other_formulas": [{"formula": "MnPt", "space_group": "P4/mmm", "share_of_atoms": 0.667, "formation_energy_eV_per_atom": -0.76, "structure_is_from": "the Materials Project"}, {"formula": "MgPt", "space_group": "P4/mmm", "share_of_atoms": 0.333, "formation_energy_eV_per_atom": -0.912, "structure_is_by_analogy": true}], "energy_above_that_mixture_meV_per_atom": 18}, "structure": {"cell": {"a": 2.88, "c": 10.839}, "sites": [["Mg", "1a", 0, 0, 0], ["Mn", "2g", 0, 0, 0.3334], ["Pt", "1d", 0.5, 0.5, 0.5], ["Pt", "2h", 0.5, 0.5, 0.1703]], "relaxed_in": "r²SCAN", "before_relaxation": {"source": "a calculated one from the Alexandria database", "space_group": "P4/mmm", "cell": {"a": 2.932, "c": 10.73}, "sites": [["Mg", "1a", 0, 0, 0], ["Mn", "2g", 0, 0, 0.3351], ["Pt", "1d", 0.5, 0.5, 0.5], ["Pt", "2h", 0.5, 0.5, 0.1736]]}}, "notes_on_the_results": {"notes": ["Its electrons could fill whole bands, but these overlap the next by at least 1.56 eV."]}, "run_times": {"relaxation_and_ground_state": ["The learned potential PET-OMat, first guess at the structure, which DFT may not use (6 atoms): 18 s on 4 vCPUs (AMD EPYC).", "Our DFT code, r²SCAN single point, 19 runs (spin-polarised): from 8 s (6 atoms, 128 k-points) to 34 s (6 atoms, 972 k-points) on 4 vCPUs, summing to 5.6 min.", "Our DFT code, r²SCAN single point, 6 runs (12 atoms, spin-polarised): from 6 s to 32 s (both of those: 256 k-points, light settings) on 16 vCPUs, summing to 67 s.", "Our DFT code, r²SCAN relaxation, 4 runs (spin-polarised): from 6 s (6 atoms, 400 k-points, 6 steps) to 27 s (12 atoms, 486 k-points, 4 steps) on 16 vCPUs, summing to 54 s.", "Our DFT code, r²SCAN single point with band energies (12 atoms, 486 k-points, bands at 126 k-points, spin-polarised): 26 s on 16 vCPUs (Intel Xeon).", "Our DFT code, r²SCAN single point with density of states (12 atoms, 147 k-points, 1,176-point k-mesh for the density of states, spin-polarised): 15 s on 16 vCPUs (Intel Xeon).", "Our DFT code, r²SCAN+SOC single point with density of states (12 atoms, 147 k-points, 1,176-point k-mesh for the density of states): 81 s on 16 vCPUs (Intel Xeon).", "Together these used 88 vCPU-minutes."]}}